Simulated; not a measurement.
{"formula": "Rb2Ca2AsP", "space_group": "P4mm", "property": "effective masses", "method": {"name": "r²SCAN+rVV10 without spin–orbit coupling or phonons, as the bare bands' conductivity masses, averaged over each edge's carriers at 300 K", "program": "The DFT code and BoltzTraP2 26.3.1", "known_error": "In our tests against HSE06 with spin–orbit coupling, r²SCAN's mean masses were 8% off for the electrons of 12 semiconductors and 13% off for the holes of nine, which were mostly too light."}, "notes": ["A carrier's mass is the harmonic mean over directions.", "The distance to the next band is the least at one k-point, among the states within 0.1 eV of the edge.", "The remaining notes are on the crystal's structure and ground state.", "The gap in r²SCAN+rVV10 is typically 20 to 30% too narrow, by our tests."], "values": {"electron_mass_mₑ": 0.29, "electron_masses_by_direction_mₑ": {"in the ab plane": 0.26, "along c": 0.38}, "electron_density_of_states_mass_mₑ": 0.28, "effective_density_of_conduction_states_at_300_K_per_cm3": 3.8e+18, "conduction_bottom_at": "Γ", "distance_to_the_next_conduction_band_eV": 0.6, "hole_mass_mₑ": 2.8, "hole_masses_by_direction_mₑ": {"in the ab plane": 4.6, "along c": 1.5}, "hole_density_of_states_mass_mₑ": 3.6, "effective_density_of_valence_states_at_300_K_per_cm3": 1.7e+20, "valence_top_at": "M", "distance_to_the_next_valence_band_eV": 0.02}, "structure": {"cell": {"a": 5.067, "c": 7.796}, "sites": [["Rb", "1a", 0, 0, 0], ["Rb", "1b", 0.5, 0.5, 0.2514], ["Ca", "2c", 0.5, 0, 0.6313], ["As", "1a", 0, 0, 0.4397], ["P", "1b", 0.5, 0.5, 0.8087]], "relaxed_in": "r²SCAN+rVV10", "starting_structure": "a calculated one from the Open Quantum Materials Database"}, "ground_state": {"method": "r²SCAN+rVV10", "program": "dft", "energy_above_hull_meV_per_atom": 1, "magnetic_order": "none"}, "run_times": {"this_property": ["r²SCAN+rVV10 single point with band energies, 2 runs (6 atoms, 75 k-points): 16 s (bands at 49 k-points) and 18 s (bands at 39 k-points) on 4 vCPUs (Intel Xeon).", "r²SCAN+rVV10 single point with band energies, 4 runs (6 atoms, 75 k-points): from 6 s (bands at 230 k-points) to 11 s (bands at 320 k-points) on 16 vCPUs (AMD EPYC), summing to 31 s.", "BoltzTraP2, band interpolation and Boltzmann transport (6 atoms, 5 bands, 477 irreducible k-points): 20 s on 4 vCPUs (AMD EPYC).", "Together these used 12 vCPU-minutes."]}}